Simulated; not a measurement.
{"formula": "Zr6BCl14", "space_group": "Cmce", "property": "effective masses", "method": {"name": "r²SCAN without spin–orbit coupling or phonons, as the bare bands' conductivity masses, averaged over each edge's carriers at 300 K", "program": "The DFT code and BoltzTraP2 26.3.1"}, "notes": ["A carrier's mass is the harmonic mean over directions.", "The distance to the next band is the least at one k-point, among the states within 0.1 eV of the edge.", "The moments are held in their order, which a real crystal may have lost at 300 K. Another order, even of nearly the same energy, can halve or double a heavy mass.", "Values are capped at 50 mₑ. A heavier mass is only rough, and the interpolation's noise can make it far too light.", "The remaining notes are on the crystal's structure and ground state.", "r²SCAN can choose the wrong magnetic order, or give one to a crystal that really has none."], "caution": "Some of these results are doubtful; see the notes after them.", "values": {"electron_mass_mₑ": "over 50", "electron_masses_by_direction_mₑ": {"along a": 37, "along c": 39, "along b": "over 50"}, "electron_density_of_states_mass_mₑ": 13, "effective_density_of_conduction_states_at_300_K_per_cm3": 1.2e+21, "distance_to_the_next_conduction_band_of_its_spin_eV": 0.0, "hole_mass_mₑ": 3.8, "hole_masses_by_direction_mₑ": {"along a": 2.2, "along c": 2.9, "along b": "over 50"}, "hole_density_of_states_mass_mₑ": 4.6, "effective_density_of_valence_states_at_300_K_per_cm3": 2.5e+20, "distance_to_the_next_valence_band_of_its_spin_eV": 0.0}, "structure": {"cell": {"a": 14.332, "b": 12.751, "c": 11.624}, "sites": [["Zr", "8f", 0, 0.1504, 0.1096], ["Zr", "16g", 0.1187, 0.0707, 0.8834], ["B", "4a", 0, 0, 0], ["Cl", "8d", 0.2519, 0, 0], ["Cl", "8e", 0.25, 0.3481, 0.25], ["Cl", "8f", 0, 0.1592, 0.7405], ["Cl", "16g", 0.1223, 0.0866, 0.2497], ["Cl", "16g", 0.1233, 0.2433, 0.992]], "relaxed_in": "r²SCAN", "starting_structure": "a measured one from the Crystallography Open Database"}, "ground_state": {"method": "r²SCAN", "program": "dft", "energy_above_hull_meV_per_atom": 0, "magnetic_order": "antiferromagnetic"}, "notes_on_the_results": {"notes": ["Electrons: 36.6 mₑ along a, 39.1 along c and 170 along b, with a harmonic mean of 51. Their density-of-states mass, with all bands and valleys, is 13.0 mₑ. At the edge's own wavevector, the next band of its spin lies 0.02 eV higher. Among the states within 0.1 eV of the edge, that vertical distance falls to zero.", "Holes: 2.22 mₑ along a, 2.88 along c and over 700 along b, with a harmonic mean of 3.75. Their density-of-states mass, with all bands and valleys, is 4.64 mₑ. At the edge's own wavevector, the next band of its spin lies 0.03 eV lower. Among the states within 0.1 eV of the edge, that vertical distance falls to zero.", "The gap of these bands, 0.21 eV, is well under HSE06's, 0.60, so their edges may be other states than the real ones, or have other shapes.", "The magnetic cell is twice as large as the crystal's primitive cell. That folds the bands, so the next band can be the same one, brought from another wavevector.", "The remaining notes are on the crystal's structure and ground state.", "Each spin is spread over several atoms or lies between them. The spin density's absolute value adds up to 1.25 μB per formula unit, and the moments within atomic spheres, without their signs, to 0.50. The state that counts as parallel spins has a net moment of 1.00 μB per formula unit.", "In r²SCAN, a gap as narrow as this crystal's is often half the real one, or less."], "on_the_method": {"known_error": "We have no test on magnets or on bands as narrow as its electrons' and holes', whose masses depend strongly on the functional, and whose real carriers often hop as small polarons."}}, "run_times": {"this_property": ["r²SCAN single point with band energies, 9 runs (84 atoms, 24 k-points, spin-polarised): from 92 s (bands at 1 k-point) to 23 min (bands at 160 k-points) on 16 vCPUs (Intel Xeon), summing to 1.8 h.", "BoltzTraP2, band interpolation and Boltzmann transport (84 atoms, 24 bands, 278 irreducible k-points): 7 s on 16 vCPUs (AMD EPYC).", "Together these used 28 vCPU-hours."]}}